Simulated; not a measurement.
{"formula": "Zr8Rh3Ag", "space_group": "P4/mmm", "property": "electric field gradients and quadrupole couplings", "method": {"name": "r²SCAN", "program": "dft", "known_error": "In our tests on 74 crystals, 83 quadrupole couplings of various elements lay typically 10% from the measured ones, and within 25% four times in five, though small ones can be far off."}, "notes": ["The gradients are for atoms at rest. Vzz is the tensor's principal value of largest size. A coupling is the size of eQVzz/h, for the isotope's tabulated quadrupole moment Q (Stone, IAEA, INDC(NDS)-0833, 2021). A site's number counts its element's sites in the structure's order."], "caution": "Some of these results are doubtful; see the notes after them.", "structure": {"cell": {"a": 3.297, "c": 21.868}, "sites": [["Zr", "2g", 0, 0, 0.1677], ["Zr", "2g", 0, 0, 0.3174], ["Zr", "2h", 0.5, 0.5, 0.0748], ["Zr", "2h", 0.5, 0.5, 0.412], ["Rh", "1a", 0, 0, 0], ["Rh", "2h", 0.5, 0.5, 0.2424], ["Ag", "1b", 0, 0, 0.5]], "relaxed_in": "r²SCAN", "starting_structure": "a calculated one, made by putting other elements into a structure from the Materials Project or the Crystallography Open Database and relaxing it with the learned potential PET-OMat"}, "values": {"sites": {"Zr1": {"Vzz_1e21_V_per_m2": 3.16, "asymmetry": 0.0, "Vzz_axis": "along c", "isotope": "91Zr", "quadrupole_coupling_size_MHz": 13.5, "highest_NQR_line_MHz": 4.04}, "Zr2": {"Vzz_1e21_V_per_m2": -0.12, "asymmetry": 0.0, "Vzz_axis": "along c", "isotope": "91Zr", "quadrupole_coupling_size_MHz": 0.508, "highest_NQR_line_MHz": 0.152}, "Zr3": {"Vzz_1e21_V_per_m2": 3.18, "asymmetry": 0.0, "Vzz_axis": "along c", "isotope": "91Zr", "quadrupole_coupling_size_MHz": 13.5, "highest_NQR_line_MHz": 4.06}, "Zr4": {"Vzz_1e21_V_per_m2": 2.9, "asymmetry": 0.0, "Vzz_axis": "along c", "isotope": "91Zr", "quadrupole_coupling_size_MHz": 12.3, "highest_NQR_line_MHz": 3.7}, "Rh1": {"Vzz_1e21_V_per_m2": -2.58, "asymmetry": 0.0}, "Rh2": {"Vzz_1e21_V_per_m2": -3.53, "asymmetry": 0.0}, "Ag": {"Vzz_1e21_V_per_m2": -5.85, "asymmetry": 0.0}}}, "ground_state": {"method": "r²SCAN", "program": "dft", "energy_above_hull_meV_per_atom": 0, "magnetic_order": "none"}, "notes_on_the_results": {"notes": ["At Zr2, a coarser mesh of k-points changes the gradient by 22%.", "At Rh1, Rh2 and Ag, a coarser mesh of k-points may change the gradient by up to a quarter, or by 0.04 × 10²¹ V/m² where it is small."]}, "run_times": {"this_property": ["r²SCAN single point with electric field gradients (12 atoms, 784 k-points): 13 s on 16 vCPUs (AMD EPYC).", "r²SCAN single point with electric field gradients (12 atoms, 484 k-points): 27 s on 4 vCPUs (AMD EPYC).", "Together these used 5.3 vCPU-minutes."]}}